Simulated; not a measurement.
{"formula": "Pd2Pt2Sn", "space_group": "C2/m", "property": "relaxed structure and formation energy", "method": {"name": "r²SCAN", "program": "our DFT code", "known_error": "On alloys and other crystals with few anions or none in our tests, it missed measured formation enthalpies by 0.05 eV per atom and volumes by 1.5% on average. Its competing phases and elements may have used any of our builds. Put on one zero, their energies agreed within 0.13 meV per atom in nine of ten, but about one magnetic run in fifty ended in another state."}, "notes": ["A learned potential took the relaxation's first steps, and DFT finished it. No distortion of lower symmetry was looked for, except any that an order of spins or orbitals brings, so the crystal may be unstable against one.", "The values with spin–orbit coupling rest on a further run, with no atom moved. All the others leave it out. In our tests on six compounds, our DFT code and VASP differed by 0.01 eV per atom on average in the coupling's effect on the formation energy.", "The hull is built from a list of measured and predicted phases of these elements, in the same method. Most of those were relaxed by a learned potential and then loosely by DFT, which in a few left the potential's cell as it was.", "In our tests the cohesive energies of 22 transition metals missed by 0.4 eV per atom on average, and a compound carries its elements' errors in proportion.", "The states at the Fermi level are averaged over about 0.1 eV.", "The formation energy is relative to fcc Pd (ferromagnetic in r²SCAN, unlike the real metal; the moments lower that metal by about 10 meV per Pd atom), fcc Pt and grey Sn.", "Our list of phases has no other structure of this formula, so none was compared.", "r²SCAN puts grey tin, the reference for Sn, about 0.1 eV per atom too far below white tin, the metal (against the real difference in Mehl et al., arXiv:2010.07168). So a metal's formation energy can be about 0.1 eV too high for each Sn atom, as our fit to measured intermetallics also finds, with a wide scatter. That changes its energy above the hull only where elemental Sn is a competing phase."], "values": {"formation_energy_eV_per_atom": -0.337, "energy_above_hull_meV_per_atom": 47, "cohesive_energy_eV_per_atom": 4.9, "band_gap_eV": 0.0, "states_at_fermi_level_per_eV_per_atom": 0.54, "unenhanced_sommerfeld_coefficient_mJ_per_K2_per_mol_of_atoms": 1.27, "density_g_per_cm3": 15.03, "volume_Å3_per_atom": 15.94, "magnetic_order": "none", "formation_energy_with_spin_orbit_eV_per_atom": -0.317, "band_gap_with_spin_orbit_eV": 0.0, "states_at_fermi_level_with_spin_orbit_per_eV_per_atom": 0.56, "dimensions_of_bonding": 3, "is_polar": false, "nearest_neighbours_Å": {"Pd–Sn": 2.76, "Pt–Pt": 2.77}, "neighbours": {"Pd": "3 Sn (1 at 2.76 and 2 at 2.87 Å), 3 Pd (1 at 2.77 and 2 at 2.84 Å) and 6 Pt at 2.80 to 2.84 Å [cuboctahedron]", "Pt": "3 Pt (1 at 2.77 and 2 at 2.85 Å), 6 Pd at 2.80 to 2.84 Å and 3 Sn (1 at 2.82 and 2 at 2.83 Å) [cuboctahedron]", "Sn": "6 Pd (2 at 2.76 and 4 at 2.87 Å) and 6 Pt (2 at 2.82 and 4 at 2.83 Å) [cuboctahedron]"}, "lowest_mixture_of_other_formulas": [{"formula": "Pd2PtSn", "space_group": "P4/mmm", "share_of_atoms": 0.64, "formation_energy_eV_per_atom": -0.481, "structure_is_from": "Alexandria"}, {"formula": "Pd2Pt6Sn", "space_group": "P4_2/mnm", "share_of_atoms": 0.36, "formation_energy_eV_per_atom": -0.215, "structure_is_from": "Alexandria"}], "energy_above_that_mixture_meV_per_atom": 47}, "structure": {"cell": {"a": 8.819, "b": 4.073, "c": 6.206, "beta": 134.34}, "sites": [["Pd", "4i", 0.1956, 0, 0.7965], ["Pt", "4i", 0.4009, 0, 0.6005], ["Sn", "2a", 0, 0, 0]], "relaxed_in": "r²SCAN", "before_relaxation": {"source": "a calculated one from the Alexandria database", "space_group": "C2/m", "cell": {"a": 8.876, "b": 4.113, "c": 6.269, "beta": 134.34}, "sites": [["Pd", "4i", 0.1964, 0, 0.7968], ["Pt", "4i", 0.4006, 0, 0.5993], ["Sn", "2a", 0, 0, 0]]}}, "notes_on_the_results": {"notes": ["No lower state came from starting with parallel or opposed spins."]}, "run_times": {"relaxation_and_ground_state": ["The learned potential PET-MAD, first guess at the structure, which DFT may not use (5 atoms): 11 s on 4 vCPUs (AMD EPYC).", "Our DFT code, r²SCAN single point, 7 runs (5 atoms): from 10 s (384 k-points, light settings) to 25 s (1,152 k-points) on 4 vCPUs (AMD EPYC), summing to 1.9 min.", "Our DFT code, r²SCAN single point, 4 runs (10 atoms, 192 k-points, spin-polarised, light settings): 7 to 10 s each on 16 vCPUs (AMD EPYC), summing to 34 s.", "Our DFT code, r²SCAN relaxation, 2 runs (5 atoms): 9 s (500 k-points, 7 steps) and 14 s (1,152 k-points, 4 steps) on 16 vCPUs (AMD EPYC).", "Our DFT code, r²SCAN single point with band energies (5 atoms, 600 k-points, bands at 710 k-points): 10 s on 16 vCPUs (AMD EPYC).", "Our DFT code, r²SCAN single point with density of states (5 atoms, 288 k-points, 2,304-point k-mesh for the density of states): 10 s on 16 vCPUs (AMD EPYC).", "Our DFT code, r²SCAN+SOC single point with density of states (5 atoms, 288 k-points, 2,304-point k-mesh for the density of states): 26 s on 16 vCPUs (AMD EPYC).", "Together these used 36 vCPU-minutes."]}}